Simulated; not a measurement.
{"formula": "InPuO4(OH)2", "space_group": "P-1", "property": "altermagnetism and spin splitting", "method": {"name": "r²SCAN+U (U = 1 eV on Pu)", "program": "dft", "known_error": "Its classing of a given order agreed with a second analysis for all 137 antiferromagnets in our tests, so it is as sure as the calculated order and structure."}, "notes": ["The values leave out spin–orbit coupling.", "The remaining notes are on the crystal's structure and ground state.", "The moments on plutonium are the spins alone, without the orbital moment, which opposes the spin and is usually as large or larger. The real moments on plutonium, and their order, may be quite different, or they may vanish.", "With spin–orbit coupling a gap in r²SCAN+U is usually too narrow, so it needn't be nearer the real one than the gap without.", "r²SCAN+U can choose the wrong magnetic order, or give one to a crystal that really has none."], "structure": {"cell": {"a": 5.039, "b": 5.167, "c": 5.654, "alpha": 63.05, "beta": 67.77, "gamma": 64.72}, "sites": [["In", "1a", 0, 0, 0], ["Pu", "1h", 0.5, 0.5, 0.5], ["O", "2i", 0.0806, 0.7575, 0.7566], ["O", "2i", 0.2663, 0.5799, 0.2686], ["O", "2i", 0.4002, 0.1391, 0.7312], ["H", "2i", 0.1045, 0.2569, 0.2442]], "relaxed_in": "r²SCAN+U (U = 1 eV on Pu)", "starting_structure": "a calculated one from the Alexandria database"}, "values": {"is_altermagnet": false, "largest_spin_moment_within_a_sphere_μB": 1.04}, "ground_state": {"method": "r²SCAN+U", "program": "dft", "energy_above_hull_meV_per_atom": 143, "magnetic_order": "antiferromagnetic"}, "notes_on_the_results": {"notes": ["In the calculated order, spins are parallel out to 5.46 Å, and opposed in all of the Pu–Pu pairs at 5.65 Å and in all at 5.67 Å. The real crystal's pattern can be another.", "It isn't an altermagnet, since a translation takes one spin's atoms to the other's, which makes the two spins' bands the same at every k-point. None of the orders that were searched is one."]}}